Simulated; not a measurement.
{"formula": "Mg2PdIn5", "space_group": "Cmcm", "property": "Bader charges", "method": {"name": "r²SCAN, with Bader's analysis of the density", "program": "our DFT code", "known_error": "In our tests on over 100 crystals, our DFT code's and VASP's mean charges of an element differed by 0.01 e in the median, and by about 0.3 e at most, in perchlorates, where our DFT code's match a calculation with all the electrons."}, "notes": ["Sites are numbered by element in the order of the structure's list, and are given only where an element's atoms differ by 0.05 e or more.", "A Bader charge is not an oxidation state: in a salt it's usually smaller, and in an alloy it also counts how the atoms share the space.", "Our own script averages the atoms' charges, and gives any maximum of the density on a bond between two like atoms of a non-metal or metalloid to those atoms.", "Electrons between the atoms, as in an electride, count as an atom's unless the density has a maximum there."], "structure": {"cell": {"a": 4.245, "b": 9.659, "c": 17.461}, "sites": [["Mg", "8f", 0, 0.2499, 0.1616], ["Pd", "4c", 0, 0.6642, 0.25], ["In", "4c", 0, 0.9571, 0.25], ["In", "8f", 0, 0.1503, 0.5343], ["In", "8f", 0, 0.457, 0.6048]], "relaxed_in": "r²SCAN", "starting_structure": "a calculated one from the Alexandria database"}, "values": {"mean_charges_e": {"Mg": 1.51, "Pd": -1.7, "In": -0.26}, "charges_of_unlike_sites_e": {"In1": -0.03, "In2": -0.22, "In3": -0.42}, "mean_basin_volumes_Å3": {"Mg": 7.3, "Pd": 28.3, "In": 27.2}}, "ground_state": {"method": "r²SCAN", "program": "our DFT code", "energy_above_hull_meV_per_atom": 32, "magnetic_order": "none"}, "run_times": {"this_property": ["Our DFT code, r²SCAN single point with Bader charges (16 atoms, 300 k-points): 34 s on 16 vCPUs (Intel Xeon)."]}}